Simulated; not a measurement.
{"formula": "C12H12Br4CuN2", "space_group": "P-1", "property": "relaxed structure and formation energy", "method": {"name": "r²SCAN+rVV10", "program": "dft", "known_error": "On molecular and organic crystals with hydrogen in our tests, none with a Hubbard U, it put 14 formation energies 0.1 eV per atom below their measured enthalpies, and made volumes 5% too small, on average. Its competing phases and elements may have used any of our builds. Put on one zero, their energies agreed within 0.13 meV per atom in nine of ten, but about one magnetic run in fifty ended in another state."}, "notes": ["The hull is built from a list of measured and predicted phases of these elements, in the same method. Most of those were relaxed by a learned potential and then loosely by DFT, which in a few left the potential's cell as it was.", "In our tests the cohesive energies of 22 transition metals missed by 0.4 eV per atom on average, and a compound carries its elements' errors in proportion.", "The formation energy leaves out zero-point energy, which matters with so much hydrogen.", "The cohesive energy is relative to free atoms, and not to free molecules.", "An organic compound can lie far above the hull and still keep, since its bonds change only over high barriers.", "The groups are judged by their atoms' distances, and leave out bonds to metals.", "A label such as H1 counts that element's sites, in the structure's order.", "The formation energy is relative to N₂ molecules, H₂ molecules, fcc Cu, graphite and solid Br₂.", "Our list of phases has no other structure of this formula, so none was compared.", "r²SCAN binds monovalent Cu in halides too weakly against divalent Cu and the metal, by 0.3 to 0.5 eV for each Cu atom in our tests against measurement. So it makes the real CuCl, CuBr and CuI unstable, and halides with less Cu too stable.", "Without a U, the gap in r²SCAN+rVV10 of a compound with moments on an open d shell can be several times too narrow.", "r²SCAN+rVV10 can choose the wrong magnetic order, or give one to a crystal that really has none."], "caution": "Some of these results are doubtful; see the notes after them.", "structure": {"cell": {"a": 6.305, "b": 7.347, "c": 9.439, "alpha": 104.86, "beta": 88.97, "gamma": 115.8}, "sites": [["N", "2i", 0.1148, 0.1428, 0.8448], ["H", "2i", 0.0821, 0.7241, 0.5654], ["H", "2i", 0.2788, 0.9673, 0.5357], ["H", "2i", 0.2799, 0.7348, 0.4279], ["H", "2i", 0.3109, 0.4452, 0.5531], ["H", "2i", 0.3916, 0.5102, 0.2506], ["H", "2i", 0.4654, 0.2842, 0.9328], ["Cu", "1a", 0, 0, 0], ["C", "2i", 0.0171, 0.2232, 0.6305], ["C", "2i", 0.0412, 0.8803, 0.2593], ["C", "2i", 0.1646, 0.8019, 0.4812], ["C", "2i", 0.2565, 0.3579, 0.6349], ["C", "2i", 0.3448, 0.2721, 0.8464], ["C", "2i", 0.4218, 0.3833, 0.7427], ["Br", "2i", 0.0712, 0.7062, 0.8628], ["Br", "2i", 0.361, 0.0614, 0.2457]], "relaxed_in": "r²SCAN+rVV10", "before_relaxation": {"source": "a measured one from the Crystallography Open Database", "space_group": "P-1", "cell": {"a": 6.244, "b": 7.459, "c": 9.59, "alpha": 104.78, "beta": 90.04, "gamma": 114.15}, "sites": [["N", "2i", 0.1198, 0.1458, 0.8508], ["H", "2i", 0.0675, 0.7242, 0.5498], ["H", "2i", 0.2453, 0.937, 0.5248], ["H", "2i", 0.2511, 0.7276, 0.4331], ["H", "2i", 0.3212, 0.4363, 0.5795], ["H", "2i", 0.4078, 0.5305, 0.238], ["H", "2i", 0.4626, 0.2869, 0.9326], ["Cu", "1a", 0, 0, 0], ["C", "2i", 0.03, 0.2307, 0.6378], ["C", "2i", 0.0319, 0.8729, 0.2558], ["C", "2i", 0.149, 0.7914, 0.4775], ["C", "2i", 0.2682, 0.3604, 0.6483], ["C", "2i", 0.3524, 0.2728, 0.8576], ["C", "2i", 0.4296, 0.3813, 0.7569], ["Br", "2i", 0.086, 0.721, 0.8657], ["Br", "2i", 0.3495, 0.0533, 0.2522]]}}, "values": {"formation_energy_eV_per_atom": -0.077, "energy_above_hull_meV_per_atom": 237, "cohesive_energy_eV_per_atom": 4.6, "band_gap_eV": 1.23, "gap_is_direct": false, "least_direct_gap_eV": 1.88, "density_g_per_cm3": 2.49, "volume_Å3_per_atom": 12.2, "magnetic_order": "ferromagnetic", "kind_of_order_is_decided_in_this_method": false, "net_moment_μB_per_formula_unit": 1.0, "covalent_groups_of_non_metals_per_formula_unit": {"C6H6BrN": 2}, "dimensions_of_bonding": 0, "is_polar": false, "nearest_neighbours_Å": {"H–C": 1.08, "N–C": 1.33, "C–C": 1.38, "C–Br": 1.9, "N–Cu": 1.96, "Cu–Br": 2.43}, "neighbours": {"N": "2 C at 1.33 and 1.34 Å (119° apart) and 1 Cu at 1.96 Å", "H1, H2, H3, H4, H5 and H6": "1 C at 1.08 to 1.09 Å", "Cu": "2 N at 1.96 Å (180° apart) and 2 Br at 2.43 Å [CuN₂Br₂ square; 2 more Br at 3.09 Å]", "C1": "3 C (2 at 1.39 and 1 at 1.49 Å)", "C2": "1 N at 1.33 Å, 1 C at 1.39 Å (N–C–C 124°) and 1 Br at 1.90 Å", "C3": "3 H at 1.09 Å and 1 C at 1.49 Å", "C4 and C6": "1 H at 1.08 to 1.09 Å and 2 C at 1.38 to 1.39 Å (C–C–C 119 to 121°)", "C5": "1 H at 1.09 Å, 1 N at 1.34 Å and 1 C at 1.38 Å (N–C–C 121°)", "Br1": "1 Cu at 2.43 Å", "Br2": "1 C at 1.90 Å"}, "lowest_mixture_of_other_formulas": [{"formula": "NH4Br", "space_group": "P-43m", "share_of_atoms": 0.387, "formation_energy_eV_per_atom": -0.6, "structure_is_from": "the Materials Project"}, {"formula": "C", "share_of_atoms": 0.355}, {"formula": "CH4", "space_group": "I-43m", "share_of_atoms": 0.161, "formation_energy_eV_per_atom": -0.258, "structure_is_from": "the Materials Project"}, {"formula": "CuBr2", "space_group": "C2/m", "share_of_atoms": 0.097, "formation_energy_eV_per_atom": -0.422, "structure_is_from": "the Materials Project"}], "energy_above_that_mixture_meV_per_atom": 237}, "measured": ["Measured at 120 K: a = 6.244 Å, b = 7.459 Å, c = 9.590 Å, α = 104.78°, β = 90.04° and γ = 114.15° (Herringer et al., Dalton transactions, 2011; COD 7015519). The relaxed volume is 3.3% smaller. In the measured cell, the relaxed fractional coordinates put every atom but H within 0.16 Å of its measured place, and every H within 0.30 Å. A measured place of H is often rough, above all where it was found with X-rays, which hardly see H and put it too near the atom that it is bonded to.", "Measured: volume 12.62 Å³/atom (120 K, diffraction)."], "notes_on_the_results": {"notes": ["DFT reaches this structure both by itself and after a learned potential has taken the relaxation's first steps. No distortion of lower symmetry was looked for, except any that an order of spins or orbitals brings, so the crystal may be unstable against one.", "The lowest orders that were compared lie within 1 meV per magnetic atom of each other, so in this method the crystal would order only below about 10 K, if at all, unless other pairs of spins couple more strongly.", "The strongest bonds, judged by their lengths, form separate CuC₁₂N₂H₁₂Br₄ groups, and the shortest contact between those is H–H at 2.36 Å. Between atoms other than H it is C–C at 3.48 Å.", "The magnetic order is undecided, since the lowest states are too close to rank with confidence.", "The gap depends on the order: in r²SCAN+rVV10 and on the same k-points, another state, with opposed spins and no net moment, has a gap that is 0.08 eV wider.", "The band gap runs from the top of the valence bands at the zone-boundary point k = (0.5, 0, −0.5) in the majority spin to the bottom of the conduction bands at the zone-boundary point k = (0, 0.5, 0) in the other. The least direct gap within one spin lies at the zone-boundary point k = (0, 0.5, 0). Here k is in the reciprocal axes of the conventional cell."]}, "run_times": {"relaxation_and_ground_state": ["The learned potential PET-MAD, first guess at the structure, which DFT may not use (31 atoms): 16 s on 4 vCPUs (Intel Xeon).", "r²SCAN+rVV10 single point, 17 runs: from 5 s (31 atoms, 24 k-points, spin-polarised, light settings) to 14 s (62 atoms, 12 k-points, spin-polarised, light settings) on 16 vCPUs (AMD EPYC), summing to 2.5 min.", "r²SCAN+rVV10 relaxation, 5 runs (spin-polarised): from 21 s (31 atoms, 100 k-points, 2 steps) to 47 s (62 atoms, 60 k-points, 2 steps) on 16 vCPUs (AMD EPYC), summing to 2.5 min.", "r²SCAN+rVV10 single point with band energies, 2 runs (31 atoms, 120 k-points, spin-polarised): 24 s (bands at 44 k-points) and 34 s (bands at 118 k-points) on 16 vCPUs (AMD EPYC).", "Together these used 97 vCPU-minutes."]}}